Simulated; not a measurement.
{"formula": "K2GeF6", "space_group": "P-3m1", "property": "surface energy and band edges", "of": {"face": "(0 1 -1 1)", "termination": "2 F, with F at 0.95 Å beneath it as cut"}, "method": {"name": "r²SCAN on a slab, with HSE06 for the band edges that are marked so", "program": "dft", "known_error": "In our tests on ten faces, ionisation energies were on average 0.4 eV off in HSE06 and 0.8 in r²SCAN, and up to 1.1 and 1.7 too low (MgO), and seven faces' affinities 0.3 and 0.4 eV off on average, and up to 0.9 and 1.2; the surface energy is untested."}, "notes": ["The band edges are the crystal's own, and leave out the face's states in the gap.", "The cut breaks 26.6 K–F (2.82 to 2.96 Å) bonds per nm², for the two new faces together.", "The slab is bare and stoichiometric. A learned potential (PET-OMat) chose its cut and starting positions, from which r²SCAN relaxed it, with its middle held. A reconstruction may have been missed.", "The remaining notes are on the crystal's structure and ground state.", "The gap of a halide in r²SCAN is typically 25 to 35% too narrow, by our tests."], "caution": "Some of these results are doubtful; see the notes after them.", "values": {"surface_energy_J_per_m2": 0.24, "ionisation_energy_eV": 9.48, "electron_affinity_eV": 2.21, "ionisation_energy_hse06_eV": 10.65, "electron_affinity_hse06_eV": 1.91, "gap_at_face_eV": 6.96, "filled_surface_states_above_valence_top_eV": 0.31, "tensile_surface_stress_averaged_over_directions_N_per_m": 0.3, "outer_atoms_move_out_from_slab_middle_A": {"F": -0.01}}, "structure": {"cell": {"a": 5.61, "c": 4.614}, "sites": [["K", "2d", "1/3", "2/3", 0.2991], ["Ge", "1a", 0, 0, 0], ["F", "6i", 0.1539, 0.8461, 0.7805]], "relaxed_in": "r²SCAN", "starting_structure": "a measured one from the Crystallography Open Database", "slab": {"atoms": 54, "thickness_A": 20.1, "surface_cell": {"a": 5.61, "b": 7.26, "gamma": 67.3}}}, "ground_state": {"method": "r²SCAN", "program": "dft", "energy_above_hull_meV_per_atom": 0, "magnetic_order": "none"}, "notes_on_the_results": {"notes": ["The gap is wider than any in our tests, so the band edges may be off by more than in those."]}, "run_times": {"this_property": ["The learned potential PET-OMat, first guess at the structure, which DFT may not use (9 atoms): 7 s on 4 vCPUs (AMD EPYC).", "The learned potential PET-OMat, screening and relaxations of candidate slabs, 3 runs (at most 128 atoms): from 54 s (1 face) to 5.7 min (12 faces) on 16 vCPUs (AMD EPYC), summing to 7.6 min.", "r²SCAN relaxation in a fixed cell (27 atoms, 9 k-points, cell with vacuum, 6 steps): 19 s on 4 vCPUs (AMD EPYC).", "r²SCAN relaxation in a fixed cell, 5 runs (cell with vacuum): from 11 s (45 atoms, 9 k-points, 3 steps) to 17 s (36 atoms, 9 k-points, 5 steps) on 16 vCPUs (AMD EPYC), summing to 70 s.", "r²SCAN single point, 9 runs: from 5 s (9 atoms, 96 k-points) to 23 s (36 atoms, 9 k-points, cell with vacuum) on 4 vCPUs (AMD EPYC), summing to 1.9 min.", "r²SCAN single point, 3 runs (cell with vacuum): from 13 s (45 atoms, 20 k-points) to 22 s (54 atoms, 16 k-points) on 16 vCPUs (AMD EPYC), summing to 49 s.", "r²SCAN single point with band energies, 3 runs (cell with vacuum): from 27 s (45 atoms, 16 k-points, bands at 12 k-points) to 38 s (54 atoms, 16 k-points, bands at 26 k-points) on 16 vCPUs, summing to 92 s.", "r²SCAN single point with band energies, 2 runs (9 atoms, bands at 1 k-point): 5 s (48 k-points) and 5 s (80 k-points) on 4 vCPUs (AMD EPYC).", "HSE06 single point with band energies (9 atoms, 48 k-points, bands at 2 k-points): 10 s on 16 vCPUs (AMD EPYC).", "HSE06 single point, 3 runs (9 k-points, cell with vacuum): from 18 s (27 atoms) to 45 s (36 atoms) on 16 vCPUs (AMD EPYC), summing to 81 s.", "Together these used 3.5 vCPU-hours.", "These runs were for 3 cuts of its faces together."]}}